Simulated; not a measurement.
{"formula": "GdS2", "space_group": "P2_1/c", "property": "Mössbauer parameters", "of": {"nucleus": "155Gd"}, "method": {"name": "r²SCAN", "program": "dft", "known_error": "In our tests its isomer shifts missed 17 measured ones by 0.02 mm/s on average, of a range of 0.7."}, "notes": ["The parameters are for atoms at rest. Velocities are for the γ ray of 86.5 keV. The coupling is eQVzz, for the ground level's tabulated quadrupole moment Q of +1270 mb (Stone, IAEA, INDC(NDS)-0833, 2021).", "The isomer shift is against a source in SmPd₃, from the density at the nucleus by a straight line that is fitted to the measured shifts of 17 sites. Thirteen of those sites are in closely related silicides, and none is in an oxide. In our tests on three metals, Vzz was 0.4 to 1.6 times the measured one.", "Spin–orbit coupling is left out, which can move the gradients at and beside Gd. In our tests it moved some heavy elements' by next to nothing, and Bi's in Bi₂Se₃ by over half.", "The gradients are those of the magnetic state, whose order, uneven filling of the orbitals or slight distortion can give a site a gradient or an asymmetry that the structure's symmetry forbids.", "Where the asymmetry is near 1, the signs and Vzz's axis say little.", "The remaining notes are on the crystal's structure and ground state.", "r²SCAN can choose the wrong magnetic order, or give one to a crystal that really has none."], "values": {"sites": {"Gd": {"isomer_shift_mm_per_s": 0.61, "quadrupole_coupling_mm_per_s": -3.32, "Vzz_1e21_V_per_m2": -7.54, "asymmetry": 0.83, "Vzz_axis": "towards a neighbouring S"}}}, "structure": {"cell": {"a": 7.956, "b": 3.952, "c": 7.915, "beta": 90.15}, "sites": [["Gd", "4e", 0.2243, 0.2112, 0.3706], ["S", "4e", 0.1321, 0.7377, 0.1257], ["S", "4e", 0.4967, 0.6584, 0.3906]], "relaxed_in": "r²SCAN", "starting_structure": "a calculated one from the Materials Project"}, "ground_state": {"method": "r²SCAN", "program": "dft", "energy_above_hull_meV_per_atom": 5, "magnetic_order": "antiferromagnetic"}, "notes_on_the_results": {"notes": ["No hyperfine field is given, since in our tests at Eu and Gd its contact part was 3 to 8 times the whole measured field.", "The remaining notes are on the crystal's structure and ground state.", "At its size, the gap in r²SCAN is typically 20 to 40% too narrow, by our tests, and can be under half the real one."]}, "run_times": {"this_property": ["r²SCAN single point with electric field gradients (12 atoms, 168 k-points, spin-polarised): 39 s on 16 vCPUs (AMD EPYC)."]}}